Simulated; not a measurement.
{"formula": "La2NiPN", "space_group": "P2_1/m", "property": "optical response and colour of a metal", "method": {"name": "r²SCAN", "program": "dft", "known_error": "In our tests on 21 metals, its reflectance near 633 nm missed the measured one by 4 percentage points in the median, but by 19 to 28 in copper, TiN and AuAl₂, and in an earlier test by 38 in VN."}, "notes": ["The spectrum is that of independent particles, without local fields or spin–orbit coupling. The free electrons' damping isn't calculated, but taken as 0.1 eV. The transitions between bands are smeared by 0.1 eV, and their lifetimes, which would smooth peaks and dips, are left out.", "A reflectance is a flat surface's at normal incidence, and the colour is that of its mirror reflection in daylight. They and ε are means over polarisations. The film is free-standing and has that mean ε, and the sunlight is AM1.5G. The sphere is far smaller than the wavelength, and a value for a range is a mean over photon energy.", "r²SCAN misplaces the f levels of La, so the transitions from or to them are unreliable."], "values": {"unscreened_plasma_energy_of_free_electrons_eV": null, "polarisation_of_plasmon_and_onset": "none, as they are those of the mean ε", "lowest_plasmon_eV": null, "interband_onset_eV": null, "reflectance_percent": {"450 nm": 36, "550 nm": 39, "633 nm": 39, "650 nm": 39}, "permittivity_at_633_nm": {"ε1": 7.4, "ε2": 11}, "interband_ε2": {"0.5 eV": 10, "0.75 eV": 10, "1 eV": 15, "1.25 eV": 15, "1.5 eV": 15, "2 eV": 11, "3 eV": 9.1, "5 eV": 7.8}, "colour_CIELAB": {"L*": 68, "a*": -1, "b*": 3, "C*": 3}, "sunlight_absorbed_by_an_opaque_piece_percent": 60, "daylight_through_a_10_nm_film_percent": 37, "width_of_hyperbolic_range_eV": 0.0, "absorption_of_a_small_sphere_in_water_um2_per_um3": {"400 to 700 nm": 14, "700 to 1350 nm": 5.0}, "mean_interband_ε2_from_800_to_2500_nm": 13}, "structure": {"cell": {"a": 6.376, "b": 3.955, "c": 8.112, "beta": 107.42}, "sites": [["La", "2e", 0.2125, 0.25, 0.3893], ["La", "2e", 0.2255, 0.25, 0.9643], ["Ni", "2e", 0.5244, 0.25, 0.7497], ["P", "2e", 0.6728, 0.25, 0.3032], ["N", "2e", 0.8402, 0.25, 0.8315]], "relaxed_in": "r²SCAN", "starting_structure": "a calculated one from the Alexandria database"}, "ground_state": {"method": "r²SCAN", "program": "dft", "energy_above_hull_meV_per_atom": 45, "magnetic_order": "none"}, "notes_on_the_results": {"notes": ["In this method it is a semimetal, whose few free carriers depend on how the Fermi level is smeared. Their plasma energy comes out about 1.1 eV (1.4 along b, 1.0 nearly perpendicular to the bc plane and 0.9 at 7° from c), which is too rough to count as a value, and the plasmon gets none either.", "Up to 8 eV, the mean ε₂ of the transitions between bands has local peaks of 15 at 1.3 eV and 8.7 at 5.4 eV. It is already over 1 at 0.3 eV, the lowest energy that is looked at, so no onset is given.", "At 633 nm, depending on the polarisation, the reflectance runs from 37 to 41%, a contrast of 3 points by the unrounded values.", "The absorption of a small sphere of it in water has no strong, clear peak between 0.5 and 5 eV, but rises to 38 μm² per μm³ by 5 eV. The sphere's plasmon needs ε₁ near −3.5 and a small ε₂.", "From 6.30 eV to 7.68 eV, ε₁ is negative for one polarisation and positive for another. But to count as hyperbolic it has to be larger in size than ε₂ in both, and no such range is 0.05 eV wide. Within that stretch it comes nearest at 6.84 eV, where ε is −1.4 + 6.6i along a and 1.3 + 6.5i along b."]}, "run_times": {"this_property": ["r²SCAN single point with independent-particle optics (10 atoms, 288 k-points, 144-point k-mesh for the optics, 166 bands, k·p interpolation between the k-points): 2.3 min on 4 vCPUs (AMD EPYC)."]}}